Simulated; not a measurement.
{"series": "Selective deposition: a molecule's loss from a layer of BuSH [butanethiol] on amorphous Ta₂O₅ with 4.7 OH per nm², by each co-reactant", "what_changes": "the co-reactant", "about": "These values are gathered from the members' own records, and the series may have further members that aren't given here. A pair of members is compared in the methods that have both. The methods disagree on it if two put it in opposite orders, each by more than any stated margin, and it's otherwise too close to tell if one is within that margin. Signs are counted likewise. A percentage is null where the mean size is within the margin. Agreement between methods doesn't show that they're right.", "quantities": [{"quantity": "the energy of the fastest reaction's top, from the reactants, in eV", "methods_and_checks": ["Each member is the first loss from one small, full layer, of a molecule from its better-held half (or of the nearest pairs, for a disulfide). A molecule's going back as it came is left out of the losses by heat. Which sorts were searched depends on what lies near those molecules, such as a proton of the face's, so a difference between members may be their packings' doing. A lower path, or another reaction altogether, may exist. Plane-wave PAW DFT on slabs in the DFT code. Learned potentials proposed the structures, r²SCAN+rVV10 converged them, and any other method is a single point on those. Energies have no zero-point terms. The fastest of the searched reactions is taken for each member, by transition-state theory at 250 °C and 10 Pa, so its sort can change along the series. No rate can exceed the gas's collisions with a site. A star marks what is bound to the surface, and an amorphous face is one small patch, whose sites may not be typical. A product can fall back until its by-product leaves, or until a further step uses it up, which is assumed to take a second. An H atom that splits off an arriving molecule on a metal is assumed not to return. This method's transition states missed our check against measurements: r²SCAN+rVV10 put 18 of 19, mostly of small molecules on silicon and metals, lower against the gas than experiments do, and was off by 0.38 eV on average (76% of their mean size, or 3.7 decades in a rate at 250 °C), and rev-vdW-DF2 by 0.30 eV (59%). A second check judged r²SCAN+rVV10's mean errors by pass marks that we fixed beforehand. Its measurements are mostly of small molecules, and its desorptions mostly of weakly bound ones, near 200 K. The 55 free-energy barriers to desorption from metals were 22% off, mostly too high, which passes, but is no better than guessing one value for all (rev-vdW-DF2 was 30% off, mostly too low, and misses). Without Au and Ag r²SCAN+rVV10's error is 32%, which would miss. The 31 on bare oxides and graphite were 18% off, which passes (rev-vdW-DF2 was 29% off, and misses). The 20 prefactors of desorption were 1.5 decades off, mostly too high, which only just passes, but is no better than guessing one value for all. The 16 free-energy barriers to a first reaction on metals were 26% off, mostly too low, which misses (rev-vdW-DF2 was 26% off, mostly too low, and misses). The 14 free-energy barriers to a layer's decomposition on metals were 51% off, mostly too high, which misses, and is no better than guessing one value for all (rev-vdW-DF2 was 50% off, and misses). The worst was four times too high, in a perfect layer that left its fragments no free site, and 3 more layers gave no value. The 10 chances that a precursor reacts at a collision were 4.2 decades off, too high in 8, which misses, and is no better than guessing one value for all (rev-vdW-DF2 was 4.0 decades off, too high in 8, and misses). About half of those references are our estimates from the dose that saturates a face, whereas the calculation is for its best site. The 12 chances that H₂ or CH₄ reacts at a collision with a metal were 1.6 decades off, too high in 12, which passes (rev-vdW-DF2 was 1.0 decades off, too high in 10, and passes). The 43 full layers' densities were 27% off, which misses. On metals the outcome was right for 42 of 43 molecules that react on heating, and 18 of 27 that leave whole, which misses. Another 5 of its slowest cases hadn't ended. No rate was checked for a precursor of Mo, Ru or Hf, on a native oxide, or for any precursor on a layer. These are calculated steps on ideal slabs, and no forecast of whether or where a film grows, even where the methods agree. A rule that we built on such steps called 22 of 50 published cases of selective deposition rightly (44%), where always saying “no selectivity” gets 25."], "members": [{"member": "H₂ [hydrogen]", "note": "C₄H₉S* + H₂ → BuSH + H*. In r²SCAN+rVV10 its products lie 0.43 eV above that top, which can matter more to its rate.", "r²SCAN+rVV10": 1.13, "rev-vdW-DF2": 1.18, "optB88-vdW": 1.2, "HSE06-D3(BJ)": 1.18, "ωB97M-V": 1.24}, {"member": "H₂O [water]", "note": "C₄H₉S* + H₂O → BuSH + OH*. In r²SCAN+rVV10 its products lie 0.38 eV above that top, which can matter more to its rate. ", "r²SCAN+rVV10": -0.3, "rev-vdW-DF2": -0.2, "optB88-vdW": -0.25, "HSE06-D3(BJ)": -0.09, "ωB97M-V": -0.17}], "agreement": {"margin": 0.03, "all methods": {"on_each_member's_sign": {"agree": 2, "disagree": 0}, "on_each_pair's_order": {"agree": 1, "disagree": 0}}, "rev-vdW-DF2 against r²SCAN+rVV10": {"on_each_member's_sign": {"agree": 2, "disagree": 0}, "on_each_pair's_order": {"agree": 1, "disagree": 0}, "mean_difference": 0.075, "mean_absolute_difference_as_percent_of_the_mean_size": 10.5, "mean_absolute_difference_in_changes_between_members_as_percent_of_their_mean_size": 3.5}, "optB88-vdW against r²SCAN+rVV10": {"on_each_member's_sign": {"agree": 2, "disagree": 0}, "on_each_pair's_order": {"agree": 1, "disagree": 0}, "mean_difference": 0.06, "mean_absolute_difference_as_percent_of_the_mean_size": 8.4, "mean_absolute_difference_in_changes_between_members_as_percent_of_their_mean_size": 1.4}, "HSE06-D3(BJ) against r²SCAN+rVV10": {"on_each_member's_sign": {"agree": 2, "disagree": 0}, "on_each_pair's_order": {"agree": 1, "disagree": 0}, "mean_difference": 0.13, "mean_absolute_difference_as_percent_of_the_mean_size": 18.2, "mean_absolute_difference_in_changes_between_members_as_percent_of_their_mean_size": 11.2}, "ωB97M-V against r²SCAN+rVV10": {"on_each_member's_sign": {"agree": 2, "disagree": 0}, "on_each_pair's_order": {"agree": 1, "disagree": 0}, "mean_difference": 0.12, "mean_absolute_difference_as_percent_of_the_mean_size": 16.8, "mean_absolute_difference_in_changes_between_members_as_percent_of_their_mean_size": 1.4}}}, {"quantity": "the fastest reaction's barrier from the bound molecule, in eV", "methods_and_checks": ["Each member is the first loss from one small, full layer, of a molecule from its better-held half (or of the nearest pairs, for a disulfide). A molecule's going back as it came is left out of the losses by heat. Which sorts were searched depends on what lies near those molecules, such as a proton of the face's, so a difference between members may be their packings' doing. A lower path, or another reaction altogether, may exist. Plane-wave PAW DFT on slabs in the DFT code. Learned potentials proposed the structures, r²SCAN+rVV10 converged them, and any other method is a single point on those. Energies have no zero-point terms. The fastest of the searched reactions is taken for each member, by transition-state theory at 250 °C and 10 Pa, so its sort can change along the series. No rate can exceed the gas's collisions with a site. A star marks what is bound to the surface, and an amorphous face is one small patch, whose sites may not be typical. A product can fall back until its by-product leaves, or until a further step uses it up, which is assumed to take a second. An H atom that splits off an arriving molecule on a metal is assumed not to return. This method's transition states missed our check against measurements: r²SCAN+rVV10 put 18 of 19, mostly of small molecules on silicon and metals, lower against the gas than experiments do, and was off by 0.38 eV on average (76% of their mean size, or 3.7 decades in a rate at 250 °C), and rev-vdW-DF2 by 0.30 eV (59%). A second check judged r²SCAN+rVV10's mean errors by pass marks that we fixed beforehand. Its measurements are mostly of small molecules, and its desorptions mostly of weakly bound ones, near 200 K. The 55 free-energy barriers to desorption from metals were 22% off, mostly too high, which passes, but is no better than guessing one value for all (rev-vdW-DF2 was 30% off, mostly too low, and misses). Without Au and Ag r²SCAN+rVV10's error is 32%, which would miss. The 31 on bare oxides and graphite were 18% off, which passes (rev-vdW-DF2 was 29% off, and misses). The 20 prefactors of desorption were 1.5 decades off, mostly too high, which only just passes, but is no better than guessing one value for all. The 16 free-energy barriers to a first reaction on metals were 26% off, mostly too low, which misses (rev-vdW-DF2 was 26% off, mostly too low, and misses). The 14 free-energy barriers to a layer's decomposition on metals were 51% off, mostly too high, which misses, and is no better than guessing one value for all (rev-vdW-DF2 was 50% off, and misses). The worst was four times too high, in a perfect layer that left its fragments no free site, and 3 more layers gave no value. The 10 chances that a precursor reacts at a collision were 4.2 decades off, too high in 8, which misses, and is no better than guessing one value for all (rev-vdW-DF2 was 4.0 decades off, too high in 8, and misses). About half of those references are our estimates from the dose that saturates a face, whereas the calculation is for its best site. The 12 chances that H₂ or CH₄ reacts at a collision with a metal were 1.6 decades off, too high in 12, which passes (rev-vdW-DF2 was 1.0 decades off, too high in 10, and passes). The 43 full layers' densities were 27% off, which misses. On metals the outcome was right for 42 of 43 molecules that react on heating, and 18 of 27 that leave whole, which misses. Another 5 of its slowest cases hadn't ended. No rate was checked for a precursor of Mo, Ru or Hf, on a native oxide, or for any precursor on a layer. These are calculated steps on ideal slabs, and no forecast of whether or where a film grows, even where the methods agree. A rule that we built on such steps called 22 of 50 published cases of selective deposition rightly (44%), where always saying “no selectivity” gets 25."], "members": [{"member": "H₂ [hydrogen]", "note": "C₄H₉S* + H₂ → BuSH + H*. In r²SCAN+rVV10 its products lie 0.43 eV above that top, which can matter more to its rate.", "r²SCAN+rVV10": 1.19, "rev-vdW-DF2": 1.22, "optB88-vdW": 1.28, "HSE06-D3(BJ)": 1.23, "ωB97M-V": 1.34}, {"member": "H₂O [water]", "note": "C₄H₉S* + H₂O → BuSH + OH*. In r²SCAN+rVV10 its products lie 0.38 eV above that top, which can matter more to its rate. ", "r²SCAN+rVV10": 0.61, "rev-vdW-DF2": 0.56, "optB88-vdW": 0.57, "HSE06-D3(BJ)": 0.69, "ωB97M-V": 0.72}], "agreement": {"margin": 0.03, "all methods": {"on_each_member's_sign": {"agree": 2, "disagree": 0}, "on_each_pair's_order": {"agree": 1, "disagree": 0}}, "rev-vdW-DF2 against r²SCAN+rVV10": {"on_each_member's_sign": {"agree": 2, "disagree": 0}, "on_each_pair's_order": {"agree": 1, "disagree": 0}, "mean_difference": -0.01, "mean_absolute_difference_as_percent_of_the_mean_size": 4.4, "mean_absolute_difference_in_changes_between_members_as_percent_of_their_mean_size": 13.8}, "optB88-vdW against r²SCAN+rVV10": {"on_each_member's_sign": {"agree": 2, "disagree": 0}, "on_each_pair's_order": {"agree": 1, "disagree": 0}, "mean_difference": 0.025, "mean_absolute_difference_as_percent_of_the_mean_size": 7.2, "mean_absolute_difference_in_changes_between_members_as_percent_of_their_mean_size": 22.4}, "HSE06-D3(BJ) against r²SCAN+rVV10": {"on_each_member's_sign": {"agree": 2, "disagree": 0}, "on_each_pair's_order": {"agree": 1, "disagree": 0}, "mean_difference": 0.06, "mean_absolute_difference_as_percent_of_the_mean_size": 6.7, "mean_absolute_difference_in_changes_between_members_as_percent_of_their_mean_size": 6.9}, "ωB97M-V against r²SCAN+rVV10": {"on_each_member's_sign": {"agree": 2, "disagree": 0}, "on_each_pair's_order": {"agree": 1, "disagree": 0}, "mean_difference": 0.13, "mean_absolute_difference_as_percent_of_the_mean_size": 14.4, "mean_absolute_difference_in_changes_between_members_as_percent_of_their_mean_size": 6.9}}}, {"quantity": "the fastest reaction's effective free-energy barrier G at 250 °C and 10 Pa, in eV, such that its rate for a site is (kT/h) exp(−G/kT)", "methods_and_checks": ["Each member is the first loss from one small, full layer, of a molecule from its better-held half (or of the nearest pairs, for a disulfide). A molecule's going back as it came is left out of the losses by heat. Which sorts were searched depends on what lies near those molecules, such as a proton of the face's, so a difference between members may be their packings' doing. A lower path, or another reaction altogether, may exist. Plane-wave PAW DFT on slabs in the DFT code. Learned potentials proposed the structures, r²SCAN+rVV10 converged them, and any other method is a single point on those. Energies have no zero-point terms. The fastest of the searched reactions is taken for each member, by transition-state theory at 250 °C and 10 Pa, so its sort can change along the series. No rate can exceed the gas's collisions with a site. A star marks what is bound to the surface, and an amorphous face is one small patch, whose sites may not be typical. A product can fall back until its by-product leaves, or until a further step uses it up, which is assumed to take a second. An H atom that splits off an arriving molecule on a metal is assumed not to return. This method's transition states missed our check against measurements: r²SCAN+rVV10 put 18 of 19, mostly of small molecules on silicon and metals, lower against the gas than experiments do, and was off by 0.38 eV on average (76% of their mean size, or 3.7 decades in a rate at 250 °C), and rev-vdW-DF2 by 0.30 eV (59%). A second check judged r²SCAN+rVV10's mean errors by pass marks that we fixed beforehand. Its measurements are mostly of small molecules, and its desorptions mostly of weakly bound ones, near 200 K. The 55 free-energy barriers to desorption from metals were 22% off, mostly too high, which passes, but is no better than guessing one value for all (rev-vdW-DF2 was 30% off, mostly too low, and misses). Without Au and Ag r²SCAN+rVV10's error is 32%, which would miss. The 31 on bare oxides and graphite were 18% off, which passes (rev-vdW-DF2 was 29% off, and misses). The 20 prefactors of desorption were 1.5 decades off, mostly too high, which only just passes, but is no better than guessing one value for all. The 16 free-energy barriers to a first reaction on metals were 26% off, mostly too low, which misses (rev-vdW-DF2 was 26% off, mostly too low, and misses). The 14 free-energy barriers to a layer's decomposition on metals were 51% off, mostly too high, which misses, and is no better than guessing one value for all (rev-vdW-DF2 was 50% off, and misses). The worst was four times too high, in a perfect layer that left its fragments no free site, and 3 more layers gave no value. The 10 chances that a precursor reacts at a collision were 4.2 decades off, too high in 8, which misses, and is no better than guessing one value for all (rev-vdW-DF2 was 4.0 decades off, too high in 8, and misses). About half of those references are our estimates from the dose that saturates a face, whereas the calculation is for its best site. The 12 chances that H₂ or CH₄ reacts at a collision with a metal were 1.6 decades off, too high in 12, which passes (rev-vdW-DF2 was 1.0 decades off, too high in 10, and passes). The 43 full layers' densities were 27% off, which misses. On metals the outcome was right for 42 of 43 molecules that react on heating, and 18 of 27 that leave whole, which misses. Another 5 of its slowest cases hadn't ended. No rate was checked for a precursor of Mo, Ru or Hf, on a native oxide, or for any precursor on a layer. These are calculated steps on ideal slabs, and no forecast of whether or where a film grows, even where the methods agree. A rule that we built on such steps called 22 of 50 published cases of selective deposition rightly (44%), where always saying “no selectivity” gets 25."], "members": [{"member": "H₂ [hydrogen]", "note": "C₄H₉S* + H₂ → BuSH + H*. In r²SCAN+rVV10 its products lie 0.43 eV above that top, which can matter more to its rate. In r²SCAN+rVV10 that rate is 10^-8.6 s⁻¹.", "r²SCAN+rVV10": 2.25, "rev-vdW-DF2": 2.3, "optB88-vdW": 2.32, "HSE06-D3(BJ)": 2.29, "ωB97M-V": 2.35}, {"member": "H₂O [water]", "note": "C₄H₉S* + H₂O → BuSH + OH*. In r²SCAN+rVV10 its products lie 0.38 eV above that top, which can matter more to its rate. In r²SCAN+rVV10 that rate is 10^4.2 s⁻¹. ", "r²SCAN+rVV10": 0.92, "rev-vdW-DF2": 1.01, "optB88-vdW": 0.97, "HSE06-D3(BJ)": 1.12, "ωB97M-V": 1.05}], "agreement": {"margin": 0.05, "all methods": {"on_each_member's_sign": {"agree": 2, "disagree": 0}, "on_each_pair's_order": {"agree": 1, "disagree": 0}}, "rev-vdW-DF2 against r²SCAN+rVV10": {"on_each_member's_sign": {"agree": 2, "disagree": 0}, "on_each_pair's_order": {"agree": 1, "disagree": 0}, "mean_difference": 0.07, "mean_absolute_difference_as_percent_of_the_mean_size": 4.4, "mean_absolute_difference_in_changes_between_members_as_percent_of_their_mean_size": 3.0}, "optB88-vdW against r²SCAN+rVV10": {"on_each_member's_sign": {"agree": 2, "disagree": 0}, "on_each_pair's_order": {"agree": 1, "disagree": 0}, "mean_difference": 0.06, "mean_absolute_difference_as_percent_of_the_mean_size": 3.8, "mean_absolute_difference_in_changes_between_members_as_percent_of_their_mean_size": 1.5}, "HSE06-D3(BJ) against r²SCAN+rVV10": {"on_each_member's_sign": {"agree": 2, "disagree": 0}, "on_each_pair's_order": {"agree": 1, "disagree": 0}, "mean_difference": 0.12, "mean_absolute_difference_as_percent_of_the_mean_size": 7.6, "mean_absolute_difference_in_changes_between_members_as_percent_of_their_mean_size": 12.0}, "ωB97M-V against r²SCAN+rVV10": {"on_each_member's_sign": {"agree": 2, "disagree": 0}, "on_each_pair's_order": {"agree": 1, "disagree": 0}, "mean_difference": 0.115, "mean_absolute_difference_as_percent_of_the_mean_size": 7.3, "mean_absolute_difference_in_changes_between_members_as_percent_of_their_mean_size": 2.3}}}]}